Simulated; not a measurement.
{"formula": "NbS2", "space_group": "P6_3/mmc", "property": "pair of antisites", "of": {"defect": "Nb and S on each other's sites", "charge": 0}, "method": {"name": "r²SCAN+rVV10 supercell, relaxed in a fixed cell", "program": "dft", "known_error": "It wasn't checked against measurement; in our tests larger cells changed it by up to 0.52 eV, and may change it by more where the two atoms aren't neighbours or leave their sites."}, "notes": ["Those differ slightly, which adds to the error of any difference between the runs, and can by itself fail a check.", "Only the neutral defect was calculated, though in a crystal with a gap a charged one may cost less.", "The remaining notes are on the crystal's structure and ground state.", "r²SCAN+rVV10 can choose the wrong magnetic order, or give one to a crystal that really has none."], "caution": "The crystal's structure or ground state is in some doubt; see the notes after the results.", "values": {"energy_to_exchange_two_nearby_atoms_eV": null}, "structure": {"cell": {"a": 3.34, "c": 12.14}, "sites": [["Nb", "2b", 0, 0, 0.25], ["S", "4f", "1/3", "2/3", 0.1216]], "relaxed_in": "r²SCAN+rVV10", "starting_structure": "a calculated one from the Materials Project"}, "ground_state": {"method": "r²SCAN+rVV10", "program": "dft", "energy_above_hull_meV_per_atom": 0, "magnetic_order": "antiferromagnetic"}, "notes_on_the_results": {"notes": ["Its energy isn't settled. Of the 28 atoms over 5.3 Å away, it moves 6 by more than the 0.5 Å that is allowed. The largest such move is S's 1.91 Å, so the supercell may be too small for it, or the crystal unstable. It changes the moments of atoms over 5.3 Å away by up to 0.4 μB, so the supercell has left the crystal's magnetic state. A pair that lies 0.06 eV above the cheapest fails a check. Of the 36 atoms over 5.3 Å away, it moves 12 by more than the 0.5 Å that is allowed. The largest such move is S's 1.97 Å, so the supercell may be too small for it, or the crystal unstable. It changes the moments of atoms over 5.3 Å away by up to 0.6 μB, so the supercell has left the crystal's magnetic state. In a supercell of 72 atoms that repeats every 10.0 Å, the calculation gave 3.42 eV for the exchange of Nb–S (5.32 Å). The swap is set against the supercell relaxed without it, which lies 0.04 eV above the undistorted crystal. A lone swap's energy in this crystal may be very different, so nothing here counts as a value. A learned potential (PET-OMat) gave DFT its first guess.", "The remaining notes are on the crystal's structure and ground state.", "In its magnetic order, a distortion shifts atoms by up to 0.02 Å, which is averaged out in the structure that is given.", "Calculated moments can open a gap as narrow as this crystal's in one that is really a metal, as r²SCAN's do in TaSe₂, though a real gap may also be wider."]}, "run_times": {"this_property": ["The learned potential PET-OMat, relaxations of a supercell with an antisite pair, 2 runs (72 atoms): 37 s (4 defect positions) and 2.1 min (8 defect positions) on 16 vCPUs.", "r²SCAN+rVV10 relaxation in a fixed cell, 14 runs (72 atoms, 8 k-points, spin-polarised): from 2.0 min (6 steps) to 11 min (21 steps) on 16 vCPUs (AMD EPYC), summing to 72 min.", "r²SCAN+rVV10 single point, 36 runs (spin-polarised): from 10 s (24 atoms, 24 k-points) to 5.7 min (72 atoms, 36 k-points) on 16 vCPUs (AMD EPYC), summing to 65 min.", "r²SCAN+rVV10 single point, 2 runs (72 atoms, 8 k-points, spin-polarised): 5.4 to 6.0 min each on 16 vCPUs (AMD EPYC).", "Together these used 40 vCPU-hours.", "Its runs, timed or not, include those on the perfect crystal."]}}